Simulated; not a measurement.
{"material": "amorphous Ge₃₅As₁₅Sn₁₅Te₃₅", "nominal_atomic_percent": {"As": 15.0, "Ge": 35.0, "Sn": 15.0, "Te": 35.0}, "how_its_cells_were_made": "A learned potential (a NEP) cooled 6 melts of about 100 atoms (starting temperature 1200 K) at 0.7 K/ps, under 0.3 GPa, and another, PET-MAD, annealed them. VASP, in r²SCAN+rVV10 without spin, then relaxed each glass's atoms and volume at 0 K. The melts were cooled under a load, which was chosen to bring six trial glasses near their measured densities. So fast a quench leaves more disorder than a real glass has, and the composition may really crystallise or unmix.", "cell": "Number 1 of 6. One cell's values scatter about the glass's.", "atoms_in_the_cell": {"As": 14, "Ge": 34, "Sn": 15, "Te": 34}, "structure": {"method": "A learned potential's quench, last relaxed in r²SCAN+rVV10 by our DFT code.", "cubic_cell_side_angstrom": 14.2, "positions_angstrom": {"As": [[1.75, 0.86, 6.15], [8.87, 4.19, 2.09], [1.83, 1.34, 9.73], [8.76, 3.5, 6.62], [2.55, 12.19, 2.01], [11.72, 2.4, 3.39], [2.95, 0.39, 2.51], [0.72, 11.23, 5.61], [13.27, 13.34, 8.78], [12.6, 2.9, 7.73], [10.43, 0.44, 2.58], [4.2, 4.37, 10.9], [9.79, 7.88, 2.47], [3.59, 14.09, 4.85]], "Ge": [[5.54, 8.72, 1.3], [8.43, 1.77, 2.09], [11.99, 9.06, 9.41], [9.17, 4.8, 10.42], [13.55, 1.47, 9.51], [12.46, 2.87, 11.39], [2.91, 11.73, 4.48], [11.03, 0.04, 0.17], [10.37, 1.83, 7.5], [0.32, 3.98, 12.14], [3.44, 1.35, 7.88], [12.82, 6.59, 9.32], [8.11, 8.46, 4.33], [8.56, 7.13, 8.29], [6.53, 10.0, 3.29], [3.1, 11.8, 13.75], [13.35, 8.78, 4.99], [8.09, 10.19, 10.73], [5.09, 13.58, 8.12], [10.55, 11.21, 14.12], [11.25, 2.44, 13.58], [0.11, 11.85, 1.58], [6.35, 6.34, 9.15], [8.82, 8.99, 6.7], [1.1, 13.0, 7.33], [9.84, 3.78, 4.37], [2.41, 2.88, 11.47], [5.72, 4.32, 3.17], [13.94, 9.32, 0.91], [11.33, 3.95, 1.44], [10.2, 5.43, 7.45], [11.58, 4.4, 9.49], [9.69, 8.39, 10.09], [2.41, 6.18, 1.7]], "Sn": [[0.26, 9.9, 10.88], [12.87, 6.08, 0.68], [0.38, 1.29, 3.14], [3.8, 7.48, 5.22], [2.81, 13.32, 11.3], [5.81, 13.41, 2.43], [10.46, 12.43, 8.86], [7.93, 5.79, 13.93], [3.77, 6.23, 12.87], [2.54, 5.15, 8.78], [5.39, 10.25, 11.17], [5.69, 2.02, 12.48], [6.4, 3.57, 9.32], [7.62, 13.31, 5.74], [13.71, 4.61, 5.2]], "Te": [[5.01, 10.43, 5.45], [0.55, 3.87, 0.54], [13.79, 12.7, 11.26], [3.02, 1.3, 13.46], [0.18, 6.78, 7.07], [10.38, 6.65, 11.95], [10.51, 13.85, 6.05], [8.35, 11.95, 3.16], [11.06, 6.05, 4.89], [13.75, 0.07, 0.51], [3.14, 8.79, 2.49], [8.73, 9.1, 0.35], [7.7, 11.02, 8.08], [9.33, 12.17, 11.89], [3.08, 11.72, 8.5], [5.33, 4.39, 0.45], [12.33, 9.49, 12.94], [13.45, 12.71, 3.98], [11.4, 9.68, 6.83], [5.65, 11.08, 14.02], [4.56, 3.56, 7.0], [6.58, 6.42, 5.02], [3.09, 4.61, 3.8], [6.71, 1.53, 4.08], [11.59, 9.72, 2.92], [0.11, 6.68, 3.13], [5.83, 13.58, 10.73], [2.06, 9.44, 13.28], [6.27, 7.28, 11.71], [7.29, 0.34, 0.2], [8.83, 3.14, 12.55], [4.14, 7.59, 8.43], [0.54, 6.48, 11.25], [9.57, 0.85, 9.76]]}}, "density": {"method": "The volume that VASP's r²SCAN+rVV10 gave after the learned potential's quench.", "known_error": "It was about 4% under the measured density in 32 chalcogenide glasses and films.", "g_per_cm3": 5.59}, "thermal_conductivity": {"method": "Calculated by the harmonic theory of Allen and Feldman, in r²SCAN+rVV10 without spin, by our plane-wave PAW DFT code. That relaxed the cell's atoms again at its volume, to 0.003 eV/Å, and found its force constants by perturbation theory, at 300 eV and Γ. They were interpolated to 4×4×4 wavevectors. The long-ranged forces of the Born charges are left out in this cell, where the filled and empty levels at that k-point, which may be a defect's, lie within 0.5 eV, and the levels there are smeared by 0.05 eV. A mode's diffusivity sums its couplings to the others by the heat flux, and we gave that sum's delta function a Gaussian's standard deviation of 0.35 meV, which is four spacings of the lower half of the modes. The modes have Bose–Einstein statistics, and the structure is frozen at every temperature. Anharmonicity, the long free paths of sound waves, any electrons' heat and a film's interfaces are left out.", "known_error": "It usually reads low, and it failed its check on changes. For about 35 chalcogenide glasses and films at room temperature, it gave a median of about 0.75 of the measured value, and 0.6 to 1.15 for eight in ten. Most bulk selenides read about 0.7, as did Ge₂Sb₂Te₅, the best-measured film, while one laboratory's films and two Te-rich glasses mostly read high. It followed the changes among bulk Ge–Ga–Se glasses, but among like tellurides it did worse than assuming none. Other temperatures are unchecked, and many such glasses soften or crystallise below 600 K.", "at_300_k_w_per_m_k": 0.171, "along_x_y_and_z_at_300_k_w_per_m_k": [0.162, 0.158, 0.193], "by_temperature_w_per_m_k": {"100 K": 0.158, "150 K": 0.165, "200 K": 0.169, "250 K": 0.17, "300 K": 0.171, "400 K": 0.172, "500 K": 0.172, "600 K": 0.172}}, "run_times": ["r²SCAN+rVV10 relaxation, perturbation theory and Allen–Feldman sums in our DFT code (97 atoms): 785 s on 16 vCPUs (AMD EPYC)."]}